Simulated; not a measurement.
{"formula": "Ba2CaBi2CuF14", "space_group": "C2/c", "property": "orbital make-up of the electronic states", "method": {"name": "r²SCAN+U (U = 3 eV on Cu), with Löwdin's projections of the states", "program": "our DFT code", "known_error": "In our tests on eleven compounds of Cr to Ni, VASP's U, which acts on other orbitals than our DFT code's, gave the d states 1 to 9 points more of the valence edge, in one made the lowest empty state another band's, and moved the d states' centre up by up to 0.4 eV and the anion's p down by up to 0.6 in the five where those were compared, while another choice of orbitals often changes a share by 10 to 60% of itself."}, "notes": ["Our DFT code projects the states on free atoms' orbitals, made orthogonal by Löwdin's method, and our own script averages over energy, so counts and shares are approximate.", "A shell's centre is the mean energy of the middle 80% of its filled states, over all its element's atoms, and its marks are the means around their 10% and 90% points. Its count includes its share of the bonds, so a formally empty shell has one too.", "What a shell has below the lowest energy that is counted, as in the 2s bands of N, O and F, is left out, so its count can be short.", "Energies are from the valence-band top, and states are counted down to −12 eV, or −17 for Ba 5p and Bi 6s. A shell may have gaps between its marks, so its centre is a mean and needn't be a level. Weight in a distant band can pull a mark far out, and the centre too.", "The U lowers the filled states of the shell that it acts on and raises the empty ones, so these figures depend on its size.", "The shares of the highest filled and the lowest empty state are means over any states that are degenerate with them. Those within 0.3 eV can differ, since a flatter band nearby can outweigh that state.", "The rest of the states lies in shells that aren't named, such as most elements' outer s, or in no orbital, as between the atoms. Most metals' empty p shells aren't projected on, so their neighbours' counts and shares take in part of that weight.", "The empty d shells of Ba and Ca are projected on for the shares, and not for the counts.", "The d shells of Ba and Ca are wide enough to take in part of the neighbours' states, so their weight in the filled states can be too high.", "These states are calculated without spin–orbit coupling, which would split Ba 5p and Bi 6p.", "The remaining notes are on the crystal's structure and ground state.", "In our tests on five chlorides and bromides, the gap in r²SCAN with a U was up to 1.5 eV too narrow. We have tested no fluoride, whose gap may be several eV too narrow.", "r²SCAN+U can choose the wrong magnetic order, or give one to a crystal that really has none.", "Where Cu is beyond divalent, the gap and the moments can be false: r²SCAN with a U gave both to LaCuO₃, whose films are paramagnetic metals (Wang et al., arXiv:2504.07369, 2025)."], "caution": "The crystal's structure or ground state is in some doubt; see the notes after the results.", "values": {"filled_shells": {"Ba 5p": {"electrons_per_atom": 6.0, "centre_eV": -9.72, "lower_mark_eV": -9.8, "upper_mark_eV": -8.8}, "Bi 6s": {"electrons_per_atom": 1.8, "centre_eV": -6.9, "lower_mark_eV": -8.7, "upper_mark_eV": -0.1}, "Bi 6p": {"electrons_per_atom": 1.0, "centre_eV": -3.8, "lower_mark_eV": -4.4, "upper_mark_eV": -2.6}, "Cu 3d": {"electrons_per_atom": 9.1, "centre_eV": -2.87, "lower_mark_eV": -5.1, "upper_mark_eV": -0.9}, "F 2p": {"electrons_per_atom": 5.7, "centre_eV": -2.51, "lower_mark_eV": -4.1, "upper_mark_eV": -1.3}}, "shares_within_0.3_eV_of_the_valence_band_top_percent": {"F 2p": 71, "Bi 6s": 23, "Cu 3d": 2, "Bi 6p": 1, "the rest": 2}, "shares_within_0.3_eV_of_the_conduction_band_bottom_percent": {"Cu 3d": 78, "F 2p": 18, "the rest": 3}, "shares_of_the_highest_filled_state_percent": {"F 2p": 70, "Bi 6s": 23, "Cu 3d": 5, "Bi 6p": 1, "the rest": 1}, "shares_of_the_lowest_empty_state_percent": {"Cu 3d": 77, "F 2p": 17, "Bi 6p": 1, "the rest": 4}, "other_spins_edge_below_the_valence_band_top_eV": 0.03, "other_spins_edge_above_the_conduction_band_bottom_eV": 2.65, "top_and_bottom_have_opposite_spins": false}, "structure": {"cell": {"a": 13.957, "b": 5.417, "c": 16.542, "beta": 91.65}, "sites": [["Ba", "8f", 0.1884, 0.4192, 0.3832], ["Ca", "4e", 0, 0.968, 0.25], ["Bi", "8f", 0.0984, 0.4786, 0.1209], ["Cu", "4a", 0, 0, 0], ["F", "8f", 0.0204, 0.1214, 0.3877], ["F", "8f", 0.0362, 0.3589, 0.8274], ["F", "8f", 0.0705, 0.2934, 0.9844], ["F", "8f", 0.1172, 0.2648, 0.2378], ["F", "8f", 0.1425, 0.215, 0.5301], ["F", "8f", 0.1506, 0.2161, 0.6961], ["F", "8f", 0.2461, 0.1016, 0.8886]], "relaxed_in": "r²SCAN+U (U = 3 eV on Cu)", "starting_structure": "a calculated one from the Alexandria database"}, "ground_state": {"method": "r²SCAN+U", "program": "our DFT code", "energy_above_hull_meV_per_atom": 54, "magnetic_order": "ferromagnetic", "kind_of_order_is_decided_in_this_method": false}, "notes_on_the_results": {"notes": ["The highest energy at which Ba 5p holds most of the states is −9.56 eV, and the next band begins 0.85 eV above that.", "The remaining notes are on the crystal's structure and ground state.", "The magnetic order is undecided, since the lowest states are too close to rank with confidence.", "The electrons with a U may settle in several states, and this is the lowest that a search found in this cell."]}, "run_times": {"this_property": ["Our DFT code, r²SCAN+U single point with density of states, 2 runs (40 atoms, 75 k-points, 484-point k-mesh for the density of states, spin-polarised): 6.7 to 9.1 min each on 16 vCPUs (AMD EPYC).", "Of these, the runs added for the analysis of the shells (methods run: r²SCAN+U) used 1.8 vCPU-hours.", "Of these, the runs added for the analysis of the band edges (methods run: r²SCAN+U) used 2.4 vCPU-hours.", "A calculation may also rest on runs that weren't added for it."]}}